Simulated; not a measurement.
{"formula": "La2Zn4GeSi3", "space_group": "P-4m2", "property": "electric field gradients and quadrupole couplings", "method": {"name": "r²SCAN", "program": "dft", "known_error": "In our tests on 74 crystals, 83 quadrupole couplings of various elements lay typically 10% from the measured ones, and within 25% four times in five, though small ones can be far off."}, "notes": ["The gradients are for atoms at rest. Vzz is the tensor's principal value of largest size. A coupling is the size of eQVzz/h, for the isotope's tabulated quadrupole moment Q (Stone, IAEA, INDC(NDS)-0833, 2021). A site's number counts its element's sites in the structure's order."], "values": {"sites": {"La": {"Vzz_1e21_V_per_m2": 3.01, "asymmetry": 0.2, "Vzz_axis": "along c", "isotope": "139La", "quadrupole_coupling_size_MHz": 15.0, "highest_NQR_line_MHz": 3.2}, "Zn1": {"Vzz_1e21_V_per_m2": -2.41, "asymmetry": 0.0, "isotope": "67Zn", "quadrupole_coupling_size_MHz": 7.1, "highest_NQR_line_MHz": 2.13}, "Zn2": {"Vzz_1e21_V_per_m2": -2.38, "asymmetry": 0.0, "isotope": "67Zn", "quadrupole_coupling_size_MHz": 7.01, "highest_NQR_line_MHz": 2.1}, "Zn3": {"Vzz_1e21_V_per_m2": -1.71, "asymmetry": 0.53, "isotope": "67Zn", "quadrupole_coupling_size_MHz": 5.04, "highest_NQR_line_MHz": 1.44}, "Ge": {"Vzz_1e21_V_per_m2": -12.4, "asymmetry": 0.0, "isotope": "73Ge", "quadrupole_coupling_size_MHz": 58.6, "highest_NQR_line_MHz": 9.76}, "Si1": {"Vzz_1e21_V_per_m2": -4.37, "asymmetry": 0.0}, "Si2": {"Vzz_1e21_V_per_m2": 0.17, "asymmetry": 0.06}}}, "structure": {"cell": {"a": 4.388, "c": 9.908}, "sites": [["La", "2g", 0, 0.5, 0.2524], ["Zn", "1a", 0, 0, 0], ["Zn", "1b", 0.5, 0.5, 0], ["Zn", "2g", 0, 0.5, 0.6266], ["Ge", "1c", 0.5, 0.5, 0.5], ["Si", "1d", 0, 0, 0.5], ["Si", "2g", 0, 0.5, 0.8695]], "relaxed_in": "r²SCAN", "starting_structure": "a calculated one from the Alexandria database"}, "ground_state": {"method": "r²SCAN", "program": "dft", "energy_above_hull_meV_per_atom": 57, "magnetic_order": "none"}, "notes_on_the_results": {"notes": ["At Zn1, Zn2, Zn3, Ge, Si1 and Si2, a coarser mesh of k-points may change the gradient by up to a quarter, or by 0.04 × 10²¹ V/m² where it is small."]}, "run_times": {"this_property": ["r²SCAN single point with electric field gradients (10 atoms, 2,028 k-points): 14 s on 16 vCPUs (AMD EPYC).", "r²SCAN single point with electric field gradients (10 atoms, 968 k-points): 70 s on 4 vCPUs (Intel Xeon).", "Together these used 8.4 vCPU-minutes."]}}